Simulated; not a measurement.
{"formula": "Ba3Al2Te6", "space_group": "C2/c", "property": "refractive index and optical absorption", "method": {"name": "r²SCAN+rVV10 by independent particles, moved to HSE06's gap, without excitons, local fields, phonons or spin–orbit coupling", "program": "dft", "known_error": "In our tests on 54 crystals with direct gaps over 1.2 eV, it missed the refractive index measured below the gap by 3% on average, while Abbe numbers were about a quarter too high, and absorption near the edge was often only half the measured."}, "notes": ["If p, d or f levels of Te form a band edge, spin–orbit coupling mixes them, which can brighten a weak or forbidden transition, though not one that parity forbids.", "The onsets share the error of HSE06's gap. In our tests on 150 semiconductors to which it gave 1 to 4 eV, HSE06 missed the measured gap by 0.3 eV on average, and was up to about 1 eV too narrow in ionic ones.", "The remaining notes are on the crystal's structure and ground state.", "The gap in r²SCAN+rVV10 is typically 20 to 30% too narrow, by our tests.", "With spin–orbit coupling a gap in r²SCAN+rVV10 is usually too narrow, so it needn't be nearer the real one than the gap without."], "caution": "Some of these results are doubtful; see the notes after them.", "values": {"refractive_index_at_long_wavelengths": 2.51, "electronic_permittivity": 6.32, "refractive_index_at_589_nm": 2.73, "refractive_index_at_589_nm_by_polarisation": {"along c": 2.69, "along b": 2.73, "along a": 2.77}, "birefringence_at_long_wavelengths": 0.068, "birefringence_at_589_nm": 0.083, "abbe_number": null, "onset_of_direct_absorption_at_1_per_μm_eV": 2.9, "onset_above_band_gap_eV": 0.41, "onset_of_direct_absorption_at_10_per_μm_eV": 3.25, "direct_absorption_at_589_nm_per_μm": 0, "efficiency_of_an_ideal_solar_cell_0.5_μm_thick_by_direct_absorption_percent": 5.4}, "structure": {"cell": {"a": 10.109, "b": 15.879, "c": 10.106, "beta": 91.18}, "sites": [["Ba", "4e", 0, 0.0353, 0.25], ["Ba", "8f", 0.0896, 0.3598, 0.0144], ["Al", "8f", 0.1842, 0.1614, 0.5623], ["Te", "8f", 0.0683, 0.1392, 0.9581], ["Te", "8f", 0.1774, 0.4575, 0.3288], ["Te", "8f", 0.2189, 0.3091, 0.6768]], "relaxed_in": "r²SCAN+rVV10", "starting_structure": "a guess, made by putting other elements into a known structure and scaling its cell"}, "ground_state": {"method": "r²SCAN+rVV10", "program": "dft", "energy_above_hull_meV_per_atom": 28, "magnetic_order": "none"}, "notes_on_the_results": {"notes": ["Every transition is moved up by 0.37 eV, which makes the least direct gap 2.49 eV, as in HSE06. That is also its band gap.", "The transition across r²SCAN+rVV10's least direct gap, at Γ, is forbidden or nearly so: its Kane energy 2|p|²/m is under 0.01 eV. The first transition at that point whose mean Kane energy is 1 eV or more lies 0.64 eV higher.", "Direct absorption that is under 1 per μm, but can still matter in a thick piece, begins at the least direct gap of 2.49 eV.", "The polarisations' onsets lie close together: their spread, from where one reaches 1 per μm to where all do, is 0.03 eV.", "Up to 9 eV, the mean ε₂, smoothed by 0.1 eV, has a peak of 12 at 5.0 eV.", "The mean index rises by 0.2068 from 656 to 486 nm, for an Abbe number of 8.4, which doesn't count, since the crystal absorbs at or near those wavelengths.", "Sunlight (AM1.5G) offers 6.3 mA/cm² above the band gap of 2.49 eV, of which a film 500 nm thick on a mirror, with no reflection at its front, absorbs 2.7. With only the radiative loss of a perfect absorber with that gap, a film's efficiency would be 5.4%.", "Spin–orbit coupling, which is left out, narrows the least direct gap by 0.18 eV, and may move the onsets by as much.", "The remaining notes are on the crystal's structure and ground state.", "The ground state's band edges weren't searched for again with spin–orbit coupling, so its gap with that may be too wide."]}, "run_times": {"this_property": ["HSE06 single point with band energies (22 atoms, 12 k-points, bands at 3 k-points): 26 s on 32 vCPUs (AMD EPYC).", "r²SCAN+rVV10 single point with independent-particle optics (22 atoms, 3×3×3 k-mesh, 299 bands, k·p interpolation between the k-points): 67 s on 16 vCPUs (AMD EPYC).", "r²SCAN+rVV10 single point with independent-particle optics (22 atoms, 3×3×3 k-mesh, 1 k-point for the optics, 76 empty bands): 32 s on 16 vCPUs (AMD EPYC).", "Together these used 40 vCPU-minutes."]}}